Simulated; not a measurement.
{"formula": "HfS2", "space_group": "P6_3/mmc", "property": "orbital make-up of the electronic states", "method": {"name": "r²SCAN+rVV10, with Löwdin's projections of the states", "program": "our DFT code", "known_error": "In our tests on 61 crystals, our DFT code and VASP agreed within 0.05 eV on a centre and 1 point on a share nine times in ten, but another choice of orbitals often changes a share by 10 to 60% of itself, and typically moves a centre by 0.1 eV, or by 0.3 for an early metal's d and 0.7 for a metal's p."}, "notes": ["Our DFT code projects the states on free atoms' orbitals, made orthogonal by Löwdin's method, and our own script averages over energy, so counts and shares are approximate.", "A shell's centre is the mean energy of the middle 80% of its filled states, over all its element's atoms, and its marks are the means around their 10% and 90% points. Its count includes its share of the bonds, so a formally empty shell has one too.", "Energies are from the valence-band top, and states are counted down to −17 eV. A shell may have gaps between its marks, so its centre is a mean and needn't be a level. Weight in a distant band can pull a mark far out, and the centre too.", "The shares of the highest filled and the lowest empty state are means over any states that are degenerate with them. Those within 0.3 eV can differ, since a flatter band nearby can outweigh that state.", "The rest of the states lies in shells that aren't named, such as most elements' outer s, or in no orbital, as between the atoms. Most metals' empty p shells aren't projected on, so their neighbours' counts and shares take in part of that weight.", "These states are calculated without spin–orbit coupling, which would split Hf 5d.", "The remaining notes are on the crystal's structure and ground state.", "The gap in r²SCAN+rVV10 is typically 20 to 30% too narrow, by our tests."], "caution": "The crystal's structure or ground state is in some doubt; see the notes after the results.", "structure": {"cell": {"a": 3.63, "c": 12.9}, "sites": [["Hf", "2a", 0, 0, 0], ["S", "4f", "1/3", "2/3", 0.1114]], "relaxed_in": "r²SCAN+rVV10", "starting_structure": "a calculated one from the Alexandria database"}, "values": {"filled_shells": {"Hf 5d": {"electrons_per_atom": 2.6, "centre_eV": null, "lower_mark_eV": null, "upper_mark_eV": -1.7}, "S 3p": {"electrons_per_atom": 4.6, "centre_eV": -2.38, "lower_mark_eV": -4.0, "upper_mark_eV": -0.8}}, "shares_within_0.3_eV_of_the_valence_band_top_percent": {"S 3p": 96, "Hf 5d": 2, "the rest": 2}, "shares_within_0.3_eV_of_the_conduction_band_bottom_percent": {"Hf 5d": 72, "S 3p": 19, "the rest": 9}, "shares_of_the_highest_filled_state_percent": {"S 3p": 98, "the rest": 2}, "shares_of_the_lowest_empty_state_percent": {"Hf 5d": 74, "S 3p": 18, "the rest": 8}}, "ground_state": {"method": "r²SCAN+rVV10", "program": "our DFT code", "energy_above_hull_meV_per_atom": 26, "magnetic_order": "none"}, "notes_on_the_results": {"notes": ["Part of Hf 5d lies far down, among the s bands, which pull its lower mark down to −11.6 eV, and can pull its centre too, which comes out at −3.81 eV, so neither is given as a value.", "The remaining notes are on the crystal's structure and ground state.", "The crystal lies 26 meV per atom above another structure of this formula, in space group P-3m1."]}, "run_times": {"this_property": ["Our DFT code, r²SCAN+rVV10 single point with density of states (6 atoms, 192 k-points, 1,620-point k-mesh for the density of states): 7 s on 16 vCPUs (AMD EPYC)."]}}